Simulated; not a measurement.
{"formula": "PtSe2", "space_group": "P-3m1", "property": "barrier to an atom's migration", "of": {"atom": "Se", "mechanism": "vacancy", "path": "the easiest"}, "method": {"name": "r²SCAN+rVV10 in a supercell, on paths from nudged elastic bands in the learned potential PET-MAD", "program": "The DFT code, with UPET 0.3.1 and ASE 3.30 for the paths"}, "notes": ["The barrier is the least energy, above the lowest form of one isolated vacancy, at which the hops that were found join into an endless path. The energy to make the vacancy, its binding to other defects, and zero-point motion are left out.", "The supercell has 54 atoms and repeats every 11.2 Å, with the crystal's lattice held. The vacancy is neutral, since the crystal is a metal.", "The potential's own values and the size corrections come from structures that the learned potential PET-MAD relaxed and DFT didn't. The potential was trained on r²SCAN.", "Each energy has its own size correction, for the strain between the defect and its periodic copies, which the potential finds in a cell of 324 atoms.", "The search follows a limited number of forms and hops, and can miss a lower path.", "Fixed settings of the search for hops, unless a run says otherwise: BFGS relaxes the defect's forms to 0.015 eV/Å or for 150 steps, whichever comes first. A band starts with 5 to 9 images between its ends, and has springs of 1 eV/Å² and the improved tangent. FIRE moves it to 0.3 eV/Å or for 25 steps, and then, with its top image climbing and looser limits for the others, to 0.04 eV/Å or for 80 steps. A band that passes a resting place is split there. A top image that hasn't settled is then moved on its own, by BFGS. A hop is given up if its ends relax to other places, if over 0.12 eV/Å is left on its top image, or if an atom jumps over 2.2 Å between images. In a larger cell BFGS relaxes each form and saddle to 0.01 eV/Å or for 110 steps, with a saddle kept from moving along its band. Any band still running 120 minutes into the search is stopped, and so is any relaxation at 180 minutes.", "Fixed settings of DFT's correction of a hop: it takes up to 10 quasi-Newton steps, which start from the potential's force constants and move no atom over 0.2 Å. They end once the next is predicted to change the energy by under 0.02 eV, or 0.06 after the last that is allowed, and that change is added. A saddle whose first forces reach 0.15 eV/Å (rms) is also tested by a step off it, if any step is left.", "The values leave out spin–orbit coupling."], "caution": "Some of these results are doubtful; see the notes after them.", "values": {"barrier_eV": 2.0, "path_crosses_the_crystal": "in the ab plane", "hops_calculated_in_DFT": [{"between": "two Se sites", "length_Å": 3.43, "saddle_above_the_lowest_form_eV": 2.0}], "neighbours_of_the_moving_atom": {"at_the_limiting_saddle": "2 Pt at 2.83 Å and 4 Se at 3.06 to 3.32 Å", "nearest_other_atom_there": "Pt at 3.38 Å", "nearest_Pt_there_had_they_not_moved": "3.07 Å", "nearest_Pt_when_it_is_on_its_lattice_site": "3 at 2.51 Å"}, "size_correction_in_the_barrier_eV": -0.15, "by_the_learned_potential_alone": {"barrier_eV": 1.98, "energies_along_the_limiting_hop_without_size_correction_eV": [0.0, 0.3, 1.18, 1.85, 2.13, 1.81, 1.13, 0.27, 0.01], "limiting_hop_bows_by_Å": 0.3}}, "structure": {"cell": {"a": 3.729, "c": 5.271}, "sites": [["Pt", "1a", 0, 0, 0], ["Se", "2d", "1/3", "2/3", 0.2464]], "relaxed_in": "r²SCAN+rVV10", "starting_structure": "a measured one from the Crystallography Open Database"}, "ground_state": {"method": "r²SCAN+rVV10", "program": "dft", "energy_above_hull_meV_per_atom": 0, "magnetic_order": "none"}, "notes_on_the_results": {"notes": ["On the potential's vacancy and saddle, r²SCAN+rVV10 found forces of 0.13 eV/Å (rms). Relaxing them in r²SCAN+rVV10 moved atoms by up to 0.10 Å. That took 1 step for the vacancy and 1 step for the saddle.", "Joining hops into one network in all three directions takes 3.18 eV, by a calculation that rests partly on structures which only the potential relaxed.", "To the potential this lattice is squeezed, with a mean pressure of 2.1 GPa, which can shift its own values.", "In the supercell the potential has 2.13 eV for the saddle that limits its own easiest path, and on the same structures, with no atom moved, a second potential, PET-OMat, has 1.98 eV."]}, "run_times": {"this_property": ["The learned potential PET-MAD, relaxations and nudged elastic bands for a vacancy's hops (53 atoms, at least 3 paths, minima and saddles relaxed again with 323 atoms): 1.7 min on 16 vCPUs (Intel Xeon).", "The learned potential PET-MAD, finite-difference Hessian to precondition DFT's steps, 2 runs (53 atoms): 61 to 63 s each on 4 vCPUs (AMD EPYC).", "r²SCAN+rVV10 single point, 4 runs (53 atoms, 4×4×4 k-mesh): 1.8 to 3.8 min each on 16 vCPUs (AMD EPYC), summing to 12 min.", "Together these used 3.8 vCPU-hours."]}}